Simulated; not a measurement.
{"title": "PH₃(g) → PH₂* + H*, at two bonded surface atoms (bare Ga and bare As) on Al₀.₅Ga₀.₅As(110)", "sort": "dissociative adsorption", "process": "epitaxy on Al₀.₅Ga₀.₅As from the vapour, or its doping, pretreatment or contamination", "equation": "PH₃(g) → PH₂* + H*", "surface": "Al₀.₅Ga₀.₅As(110): unreconstructed, and the face of cleavage rather than the usual one of growth. It is clean. The site is two bonded surface atoms (Ga and As), which are bare. In the equation, * marks a group on the surface.", "molecules": ["phosphine"], "series": [{"series": "dissociative adsorption, as the crystal changes (reaction: PH₃(g) → PH₂* + H*; face: (110); cover of the other sites: none; site: two bonded surface atoms)", "what_changes": "the crystal", "here": "Al₀.₅Ga₀.₅As, at two bonded surface atoms (bare Ga and bare As)"}, {"series": "dissociative adsorption, as the reaction changes (crystal: Al₀.₅Ga₀.₅As; face: (110); cover of the other sites: none; at two bonded surface atoms (bare Ga and bare As))", "what_changes": "the reaction", "here": "PH₃(g) → PH₂* + H*"}], "method": {"slab": "The slab has 5 atomic layers, and was built at the weighted mean of the r²SCAN+rVV10 lattice constants of GaAs and AlAs. Its atoms are in one fixed random arrangement, apart from the site's, and other arrangements would give other values. Its lowest layer is held, as is the underside's ending of H. The top's reconstruction and cover were chosen, and weren't tested against others. For this record DFT relaxed all but the 24 held atoms of the slab's 72 (Al₁₄Ga₁₆As₃₀H₁₂), in a periodic cell of 12.00 by 11.31 Å at 90° (1.36 nm²) that is 25 Å high.", "dft": "Plane-wave PAW DFT in our DFT code, with a cutoff of 510 eV (around which the plane waves fade out), a 2×2 mesh of k-points shifted from Γ by 0.5 and 0.5 of a step, Gaussian smearing of 0.02 eV and a dipole correction. Each gas is one molecule in a box, at the same cutoff. Structures were converged on r²SCAN+rVV10's own forces, to 0.03 eV/Å unless a doubt says otherwise, by our optimiser, in which a learned potential only chooses the next point. Each energy is then a single point with a search for lower electronic states, magnetic ones included. The values in HSE06-D3(BJ), rev-vdW-DF2, RPBE and ωB97M-V are such single points on r²SCAN+rVV10's structures, and not those methods' own minima or saddles. RPBE has no dispersion term, so can put a state that dispersion binds, as it does a large adsorbed molecule, far too high.", "search": "Paths were searched with the potential PET-MAD (PET-MAD-S 1.6, learned from r²SCAN without spin), with D3(BJ) added. From 2 choices of reacting atoms it relaxed 106 poses with the bonds half made, tried to climb from 16 of them to saddles, and drove the bonds from 10 other starts, and found 16 paths, repeats included. The choices were of these sorts: PH₂ goes to the Ga atom and H to the As atom; PH₂ goes to the As atom and H to the Ga atom. 4 of the lowest paths were then tried in DFT. The record gives one that runs downhill from the gas if there is one, and otherwise the lowest, preferring those without side reactions. Each saddle has a negative curvature in DFT, and was followed down on both sides. A lower path, or another reaction altogether, may exist. Any barrier between the gas and the path's start wasn't searched for in DFT.", "zero_point_terms": "They are harmonic, from the vibrations of 10 atoms at and around the reacting bonds, with all the others held. Each is for r²SCAN+rVV10's own states, and needn't suit a method whose value is between others.", "warnings": "The optimiser's points go through the program's interface for dynamics, which can warn of a trajectory's energy whenever the search jumps to an unrelated structure. A real change of electronic state at a given structure shows against its single point, and is then listed as a doubt."}, "known_errors": ["This sort of step missed our check against measurements. Against 3 measured activation energies of hydrides' and HCl's sticking on Si(001) and Ge(001), with zero-point terms added and the lowest of our mechanisms for each, r²SCAN+rVV10 was off by 0.33 eV on average (98% of their mean size), and too low in each. On the same structures the error was 0.26 eV (77%) in HSE06-D3(BJ), 0.21 eV (62%) in rev-vdW-DF2, 0.19 eV (57%) in RPBE. An apparent activation energy of sticking is only a rough measure of the saddle's energy from the gas.", "In 94 random steps of this kind, a second search with two to four times the tries found a path more than 0.1 eV lower, or one with no barrier, in 6, where barriers averaged 1.0 eV. Six slower ones hadn't ended, and neither search can find a mechanism that wasn't among its routes.", "On our structures, mostly of non-metals, VASP's single points repeated 133 of r²SCAN+rVV10's barriers to 0.008 eV on average (1% of their mean size), and 159 reaction energies to 0.012 eV (1%). A finer k-mesh moved such values by under 0.01 eV on average (under 1%), and by 0.17 eV at most.", "Energies are electronic ones, extrapolated to no smearing, with no zero-point, thermal or entropy terms and no spin–orbit coupling. They hold for this slab and coverage, and the slab's size wasn't varied for this case."], "reacting_bonds": {"site_and_mechanism": "PH₂ goes to the Ga atom and H to the As atom", "bonds_to_form": ["P73–Ga5", "H74–As2"], "bonds_to_break": ["P73–H74"]}, "outcome": "One saddle was found on the path.", "values": [{"quantity": "barrier", "definition": "The energy of the saddle less that of the path's start.", "eV": {"r²SCAN+rVV10": 1.39, "HSE06-D3(BJ)": 1.45, "rev-vdW-DF2": 1.37, "RPBE": 1.36, "ωB97M-V": 1.7}, "agreement": "The slab's 4 methods with dispersion span 0.33 eV, or 24% of r²SCAN+rVV10's value.", "zero_point_term_to_add_eV": {"r²SCAN+rVV10": -0.11}}, {"quantity": "saddle's energy from the gas", "definition": "The energy of the saddle less that of the reactants apart. It's negative where the saddle lies below the gas's level.", "eV": {"r²SCAN+rVV10": 0.56, "HSE06-D3(BJ)": 0.49, "rev-vdW-DF2": 0.69, "RPBE": 1.16, "ωB97M-V": 0.91}, "agreement": "The slab's 4 methods with dispersion agree on the sign, and span 0.42 eV, or 75% of r²SCAN+rVV10's value. RPBE, without dispersion, has the same sign as r²SCAN+rVV10.", "zero_point_term_to_add_eV": {"r²SCAN+rVV10": -0.04}}, {"quantity": "reverse barrier", "definition": "The energy of the saddle less that of the path's end.", "eV": {"r²SCAN+rVV10": 1.1, "HSE06-D3(BJ)": 1.17, "rev-vdW-DF2": 1.08, "RPBE": 1.11, "ωB97M-V": 1.44}, "agreement": "The slab's 4 methods with dispersion span 0.36 eV, or 33% of r²SCAN+rVV10's value.", "zero_point_term_to_add_eV": {"r²SCAN+rVV10": -0.07}}, {"quantity": "adsorption energy", "definition": "The energy of the path's start less that of the reactants apart. It's negative where the gas binds, before it reacts. Only places near the reacting sites were searched.", "eV": {"r²SCAN+rVV10": -0.83, "HSE06-D3(BJ)": -0.96, "rev-vdW-DF2": -0.68, "RPBE": -0.2, "ωB97M-V": -0.79}, "agreement": "The slab's 4 methods with dispersion agree on the sign, and span 0.28 eV, or 34% of r²SCAN+rVV10's value. RPBE, without dispersion, has the same sign as r²SCAN+rVV10.", "zero_point_term_to_add_eV": {"r²SCAN+rVV10": 0.08}}, {"quantity": "reaction energy", "definition": "The energy of the path's end less that of the reactants apart. It's negative where the step releases energy. The product is the minimum in which this path ends, and may not be the lowest.", "eV": {"r²SCAN+rVV10": -0.54, "HSE06-D3(BJ)": -0.68, "rev-vdW-DF2": -0.39, "RPBE": 0.06, "ωB97M-V": -0.53}, "agreement": "The slab's 4 methods with dispersion agree on the sign, and span 0.29 eV, or 54% of r²SCAN+rVV10's value. RPBE, without dispersion, has the opposite sign to r²SCAN+rVV10.", "zero_point_term_to_add_eV": {"r²SCAN+rVV10": 0.03}}], "rate_constants": {"about": "log₁₀ of rates in s⁻¹ over one saddle at one site, by harmonic transition-state theory. Each takes its method's energies, and r²SCAN+rVV10's quantum vibrations of the atoms that the zero-point terms cover, with those under 50 cm⁻¹ raised to that. The spread is that of the methods with dispersion. It isn't the whole error, since tunnelling, other paths, anharmonic motion and the other atoms' entropy are left out. None is given where a barrier is too low for the theory, or from a molecule that the method binds by under 3kT. They haven't been checked against measurements, and aren't rates of growth or etching.", "tables": [{"of": "From the gas over the saddle. It's for a free site and an ideal gas at 1 Torr, and holds while adsorbed molecules mostly desorb again. None is given where they would mostly fill the site.", "rates": [{"celsius": 400, "log10_per_second": {"r²SCAN+rVV10": -1.8, "HSE06-D3(BJ)": -1.2, "rev-vdW-DF2": -2.8, "RPBE": -6.3, "ωB97M-V": -4.4}, "spread_in_decades": 3.2}, {"celsius": 550, "log10_per_second": {"r²SCAN+rVV10": -1.0, "HSE06-D3(BJ)": -0.5, "rev-vdW-DF2": -1.8, "RPBE": -4.7, "ωB97M-V": -3.1}, "spread_in_decades": 2.6}, {"celsius": 700, "log10_per_second": {"r²SCAN+rVV10": -0.4, "HSE06-D3(BJ)": 0.0, "rev-vdW-DF2": -1.0, "RPBE": -3.5, "ωB97M-V": -2.2}, "spread_in_decades": 2.2}]}, {"of": "From the path's start over the saddle. The molecule can desorb instead, so this doesn't rank gases by how readily they react.", "rates": [{"celsius": 400, "log10_per_second": {"r²SCAN+rVV10": 2.7, "HSE06-D3(BJ)": 2.2, "rev-vdW-DF2": 2.9, "RPBE": null, "ωB97M-V": 0.4}, "spread_in_decades": 2.5}, {"celsius": 550, "log10_per_second": {"r²SCAN+rVV10": 4.4, "HSE06-D3(BJ)": 4.1, "rev-vdW-DF2": 4.6, "RPBE": null, "ωB97M-V": 2.6}, "spread_in_decades": 2.0}, {"celsius": 700, "log10_per_second": {"r²SCAN+rVV10": 5.7, "HSE06-D3(BJ)": 5.4, "rev-vdW-DF2": 5.8, "RPBE": null, "ωB97M-V": 4.1}, "spread_in_decades": 1.7}]}, {"of": "Backwards from the path's end over the saddle.", "rates": [{"celsius": 400, "log10_per_second": {"r²SCAN+rVV10": 4.7, "HSE06-D3(BJ)": 4.2, "rev-vdW-DF2": 4.8, "RPBE": 4.7, "ωB97M-V": 2.1}, "spread_in_decades": 2.7}, {"celsius": 550, "log10_per_second": {"r²SCAN+rVV10": 6.1, "HSE06-D3(BJ)": 5.7, "rev-vdW-DF2": 6.3, "RPBE": 6.1, "ωB97M-V": 4.0}, "spread_in_decades": 2.3}, {"celsius": 700, "log10_per_second": {"r²SCAN+rVV10": 7.1, "HSE06-D3(BJ)": 6.8, "rev-vdW-DF2": 7.2, "RPBE": 7.1, "ωB97M-V": 5.4}, "spread_in_decades": 1.8}]}]}, "states": {"about": "All of these are r²SCAN+rVV10's, unless a key names another method. An atom's number is its place in the cell, and a bonded neighbour is any atom within about 1.3 times the sum of the covalent radii, which at a saddle can be a mere contact. Energies count from the surface before the step, with any arriving gas far away. An imaginary wavenumber is from DFT's curvature along a direction that the optimiser's model gave, so its size is a lower limit. Stiff vibrations are the harmonic ones above 1300 cm⁻¹, of the atoms around the reacting bonds alone. A slab's gap and edges are those of the whole thin slab at its k-points, surface states and underside included, so they aren't the material's own. Those points omit Γ, so they can overstate even the slab's gap, and serve only to compare states. Where a molecule has no bound empty level, its LUMO is a state of its box. The dipole is the whole cell's, and is positive where its positive end is on top.", "in_order": [{"state": "the surface before the step", "is": "a minimum", "bonded_neighbours_Å": {"As2": "Ga5 2.42, Ga4 2.42, Ga14 2.47", "Ga5": "As17 2.41, As2 2.42, As3 2.42"}, "bader_charges_e": {"As2": -0.63, "Ga5": 0.68}, "gap_eV": {"r²SCAN+rVV10": 1.78, "HSE06-D3(BJ)": 2.15}, "band_edges_from_the_vacuum_eV": {"r²SCAN+rVV10": {"highest_filled": -5.65, "lowest_empty": -3.87}, "HSE06-D3(BJ)": {"highest_filled": -5.83, "lowest_empty": -3.68}}, "dipole_e_Å": -0.04}, {"state": "the arriving gas", "is": "a molecule of PH₃", "lengths_Å": {"P73–H74": 1.42}, "stiff_vibrations_per_cm": [2395, 2403, 2405], "bonded_neighbours_Å": {"P73": "H74 1.42, H75 1.42, H76 1.42", "H74": "P73 1.42"}, "bader_charges_e": {"P73": 1.52, "H74": -0.51}, "homo_lumo_gap_eV": {"r²SCAN+rVV10": 6.77, "HSE06-D3(BJ)": 6.92}}, {"state": "the path's start", "is": "a minimum", "energy_eV": -0.83, "lengths_Å": {"P73–Ga5": 2.48, "H74–As2": 3.78, "P73–H74": 1.41}, "stiff_vibrations_per_cm": [2427, 2454, 2471], "bonded_neighbours_Å": {"As2": "Ga4 2.41, Ga14 2.45, Ga5 2.46", "Ga5": "As17 2.43, As2 2.46, As3 2.46, P73 2.48", "P73": "H76 1.41, H74 1.41, H75 1.41, Ga5 2.48", "H74": "P73 1.41"}, "bader_charges_e": {"As2": -0.67, "Ga5": 0.73, "P73": 1.61, "H74": -0.5, "sum over the atoms from the gas": 0.14}, "gap_eV": {"r²SCAN+rVV10": 1.83, "HSE06-D3(BJ)": 2.2}, "dipole_e_Å": 0.38}, {"state": "the saddle", "is": "a saddle", "energy_eV": 0.56, "lengths_Å": {"P73–Ga5": 2.37, "H74–As2": 1.74, "P73–H74": 1.83}, "angles_deg": {"H74–P73–Ga5": 78, "P73–H74–As2": 119}, "imaginary_wavenumber_per_cm": 861, "stiff_vibrations_per_cm": [2354, 2425], "bonded_neighbours_Å": {"As2": "H74 1.74, Ga4 2.41, Ga14 2.46, Ga5 2.50", "Ga5": "P73 2.37, As17 2.41, As3 2.45, As2 2.50", "P73": "H75 1.41, H76 1.42, H74 1.83, Ga5 2.37", "H74": "As2 1.74, P73 1.83"}, "bader_charges_e": {"As2": -0.61, "Ga5": 0.76, "P73": 0.81, "H74": 0.02, "sum over the atoms from the gas": -0.15}, "gap_eV": {"r²SCAN+rVV10": 1.84, "HSE06-D3(BJ)": 2.22}, "dipole_e_Å": 0.09}, {"state": "the path's end", "is": "a minimum", "energy_eV": -0.54, "lengths_Å": {"P73–Ga5": 2.33, "H74–As2": 1.51, "P73–H74": 4.07}, "stiff_vibrations_per_cm": [2188, 2364, 2378], "bonded_neighbours_Å": {"As2": "H74 1.51, Ga4 2.43, Ga14 2.46, Ga5 2.55", "Ga5": "P73 2.33, As3 2.45, As17 2.48, As2 2.55", "P73": "H75 1.42, H76 1.42, Ga5 2.33", "H74": "As2 1.51"}, "bader_charges_e": {"As2": -0.3, "Ga5": 0.78, "P73": 0.73, "H74": -0.21, "sum over the atoms from the gas": -0.48}, "gap_eV": {"r²SCAN+rVV10": 1.84, "HSE06-D3(BJ)": 2.22}, "dipole_e_Å": -0.15}]}, "structures": {"about": "Positions in Å of the reacting groups and the atoms that hold them, with the vacuum along +z. The slab is periodic in its plane, so two bonded atoms may be printed a cell apart. The minima and saddles are r²SCAN+rVV10's.", "the path's start": "As2 4.00 1.16 15.50; As3 8.02 1.16 15.49; Ga4 2.02 2.34 14.84; Ga5 6.01 2.50 15.04; Ga14 3.99 -0.04 13.36; As17 6.01 4.17 13.27; P73 6.13 3.79 17.16; H74 5.87 2.96 18.26; H75 5.26 4.87 17.44; H76 7.36 4.34 17.54", "the saddle": "As2 4.02 1.31 15.23; As3 8.01 1.18 15.50; Ga4 1.92 2.41 14.79; Ga5 6.11 2.68 15.14; Ga14 4.00 -0.18 13.28; As17 6.03 4.21 13.28; P73 5.36 3.10 17.35; H74 4.41 1.60 16.91; H75 4.37 4.10 17.24; H76 6.22 3.72 18.29", "the path's end": "As2 4.04 1.43 15.14; As3 8.03 1.12 15.52; Ga4 1.85 2.42 14.81; Ga5 6.21 2.76 15.41; Ga14 4.01 -0.11 13.22; As17 6.02 4.13 13.35; P73 6.01 3.69 17.54; H74 3.83 0.48 16.29; H75 5.39 4.90 17.11; H76 7.31 4.25 17.49"}, "run_times": ["relaxations with the learned potential PET-MAD and D3(BJ) (72 atoms): 28 s on 8 vCPUs (Intel Xeon).", "search for the step's paths with the learned potential PET-MAD and D3(BJ) (76 atoms): 1,193 s on 16 vCPUs (AMD EPYC).", "r²SCAN+rVV10 relaxation in our DFT code, with the learned potential PET-MAD choosing the steps, 3 runs (72 to 76 atoms): 163 to 177 s each on 16 vCPUs (AMD EPYC, Intel Xeon).", "r²SCAN+rVV10 single point in our DFT code, with a search for lower electronic states, 6 runs (72 to 76 atoms): 133 to 298 s each on 16 vCPUs (AMD EPYC, Intel Xeon, Intel Xeon 6975P-C).", "r²SCAN+rVV10 relaxation of a molecule in our DFT code, with the learned potential PET-MAD choosing the steps, 2 runs (4 atoms): 12 to 22 s each on 8 vCPUs (AMD EPYC).", "r²SCAN+rVV10 single point of a molecule in our DFT code, with a search for lower electronic states (4 atoms): 16 s on 8 vCPUs (AMD EPYC).", "r²SCAN+rVV10 search for saddles and their ends in our DFT code, with the learned potential PET-MAD choosing the steps (76 atoms): 1,265 s on 16 vCPUs (Intel Xeon).", "rev-vdW-DF2 single point of a molecule in our DFT code, with a search for lower electronic states (4 atoms): 9 s on 8 vCPUs (AMD EPYC).", "RPBE single point of a molecule in our DFT code, with a search for lower electronic states (4 atoms): 6 s on 8 vCPUs (AMD EPYC).", "HSE06-D3(BJ) single point of a molecule in our DFT code, with a search for lower electronic states (4 atoms): 10 s on 8 vCPUs (AMD EPYC).", "ωB97M-V single point of a molecule in our DFT code, with a search for lower electronic states (4 atoms): 29 s on 8 vCPUs (AMD EPYC).", "rev-vdW-DF2 single point in our DFT code, with a search for lower electronic states (72 atoms): 86 s on 16 vCPUs (Intel Xeon).", "RPBE single point in our DFT code, with a search for lower electronic states (72 atoms): 220 s on 16 vCPUs (Intel Xeon).", "HSE06-D3(BJ) single point in our DFT code, with a search for lower electronic states (72 atoms): 20 s on one H100.", "ωB97M-V single point in our DFT code, with a search for lower electronic states (72 atoms): 51 s on one H100.", "rev-vdW-DF2 single points on 3 structures in our DFT code, with a search for lower electronic states (76 atoms): 229 s on 16 vCPUs (AMD EPYC).", "RPBE single points on 3 structures in our DFT code, with a search for lower electronic states (76 atoms): 193 s on 16 vCPUs (AMD EPYC).", "HSE06-D3(BJ) single points on 3 structures in our DFT code, with a search for lower electronic states (76 atoms): 73 s on one H100.", "ωB97M-V single points on 3 structures in our DFT code, with a search for lower electronic states (76 atoms): 10,087 s on 16 vCPUs (Intel Xeon).", "r²SCAN+rVV10 force constants by finite differences in our DFT code, 4 runs (72 to 76 atoms): 1,005 to 3,130 s each on 16 vCPUs (AMD EPYC, Intel Xeon).", "r²SCAN+rVV10 force constants by finite differences in our DFT code (4 atoms): 36 s on 8 vCPUs (AMD EPYC)."]}